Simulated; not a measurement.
{"formula": "Ni7(TeO3)6Cl2", "space_group": "R-3", "property": "electric field gradients and quadrupole couplings", "method": {"name": "r²SCAN+U (U = 2.4 eV on Ni)", "program": "our DFT code", "known_error": "In our tests on 74 crystals, none a known magnet or with a U, 83 quadrupole couplings lay typically 10% from the measured ones, but small ones can be far off, and in four salts with nearly degenerate d orbitals Fe's Mössbauer splittings were mostly 1.6 to 3 times too large."}, "notes": ["The gradients are for atoms at rest. Vzz is the tensor's principal value of largest size. A coupling is the size of eQVzz/h, for the isotope's tabulated quadrupole moment Q (Stone, IAEA, INDC(NDS)-0833, 2021). A site's number counts its element's sites in the structure's order.", "Spin–orbit coupling is left out, which can move the gradients at and beside Te. In our tests it moved some heavy elements' by next to nothing, and Bi's in Bi₂Se₃ by over half.", "The gradients are those of the magnetic state, whose order, uneven filling of the orbitals or slight distortion can give a site a gradient or an asymmetry that the structure's symmetry forbids. Where it makes a site's atoms differ, the largest is given. An NQR line leaves out the hyperfine field of that order, which would split it.", "The remaining notes are on the crystal's structure and ground state.", "In our tests on oxides of divalent Mn or Ni, the gap in r²SCAN with a U was mostly too narrow, by up to 1.8 eV.", "r²SCAN+U can choose the wrong magnetic order, or give one to a crystal that really has none."], "caution": "Some of these results are doubtful; see the notes after them.", "values": {"sites": {"Ni1": {"Vzz_1e21_V_per_m2": -0.108, "asymmetry": 0.0, "isotope": "61Ni", "quadrupole_coupling_size_MHz": 0.423, "highest_NQR_line_MHz": 0.211}, "Ni2": {"Vzz_1e21_V_per_m2": 3.26, "asymmetry": 0.41, "isotope": "61Ni", "quadrupole_coupling_size_MHz": 12.8, "highest_NQR_line_MHz": 6.57}, "Te": {"Vzz_1e21_V_per_m2": -46.8, "asymmetry": 0.45}, "Cl": {"Vzz_1e21_V_per_m2": 1.18, "asymmetry": 0.0, "Vzz_axis": "along c", "isotope": "35Cl", "quadrupole_coupling_size_MHz": 2.33, "highest_NQR_line_MHz": 1.17}, "O1": {"Vzz_1e21_V_per_m2": 11.0, "asymmetry": 0.45, "isotope": "17O", "quadrupole_coupling_size_MHz": 6.82, "highest_NQR_line_MHz": 1.97}, "O2": {"Vzz_1e21_V_per_m2": 11.7, "asymmetry": 0.28, "isotope": "17O", "quadrupole_coupling_size_MHz": 7.21, "highest_NQR_line_MHz": 2.13}, "O3": {"Vzz_1e21_V_per_m2": 9.99, "asymmetry": 0.09, "isotope": "17O", "quadrupole_coupling_size_MHz": 6.19, "highest_NQR_line_MHz": 1.85}}}, "structure": {"cell": {"a": 11.199, "c": 13.491}, "sites": [["Ni", "3a", 0, 0, 0], ["Ni", "18f", 0.0572, 0.1919, 0.8238], ["Te", "18f", 0.0256, 0.5651, 0.269], ["Cl", "6c", 0, 0, 0.2932], ["O", "18f", 0.0094, 0.5693, 0.408], ["O", "18f", 0.0198, 0.6139, 0.9139], ["O", "18f", 0.0488, 0.164, 0.0955]], "relaxed_in": "r²SCAN+U (U = 2.4 eV on Ni)", "starting_structure": "a measured one from the Crystallography Open Database"}, "ground_state": {"method": "r²SCAN+U", "program": "our DFT code", "energy_above_hull_meV_per_atom": 0, "magnetic_order": "antiferromagnetic"}, "notes_on_the_results": {"notes": ["By Löwdin's projections, Cl's p orbital along the axis of Vzz holds 1.87 electrons, and the two across it 1.87 each on average. These counts move charge from anions to cations, so they compare only between sites with like neighbours, and to about 0.03 electron. In our tests an imbalance of under 0.2 electron followed the gradient poorly.", "The gradient at Ni1 and Ni2 is less sure than the known error says. In our repeats of gradients over 0.3 × 10²¹ V/m² that passed our other checks, our DFT code's and VASP's sizes differed by over a quarter at 17 of 48 sites of Ni and 12 of 44 of Ir, against 4% of all others."]}, "run_times": {"this_property": ["Our DFT code, r²SCAN+U single point with electric field gradients (66 atoms, 50 k-points, spin-polarised): 2.9 min on 16 vCPUs (AMD EPYC).", "Our DFT code, r²SCAN+U single point (66 atoms, 50 k-points, spin-polarised): 3.4 min on 16 vCPUs (AMD EPYC).", "Together these used 1.7 vCPU-hours."]}}